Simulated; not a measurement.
{"formula": "Ca3Ta2O8", "space_group": "I4_1/a", "property": "phonon spectrum", "method": {"name": "harmonic phonons by finite displacements in r²SCAN", "program": "The DFT code for the forces and phonopy 4.13 for the interpolation, with our own scripts for the force constants and sums", "known_error": "In our tests of r²SCAN on insulators without moments, the highest optical frequency at Γ, without any longitudinal shift, was typically 1.3% from the measured one (91 crystals) and the entropy at 298 K 1.2% (62), with nine in ten within about 6 and 4%, but one soft polar mode was 30% too low."}, "notes": ["The force constants are from frozen waves at 4 distinct wavevectors, on a superlattice that is at least 19 Å across.", "The LO–TO splitting is from Born charges and ε∞ found by perturbation theory with r²SCAN.", "The sums over the modes are given whether or not the crystal survives to each temperature, and leave out anharmonicity and thermal expansion.", "An instability between the calculated wavevectors could be missed, as could a weak one to a uniform strain.", "The Debye temperature is that of a Debye spectrum with the same mean frequency, and can lie far from the usual one, which rests on the sound waves.", "The dispersion's lines are in the reciprocal axes of the conventional cell, and run from Γ up to the wave that doubles the primitive cell. A point with * is interpolated, which is least sure for the lowest branches, and can make a real mode imaginary. At ζ = 0 the longitudinal modes have their shift for that direction. Only the lowest and the highest modes are listed, and … stands for the rest.", "Wavevectors q are in the reciprocal axes of the conventional cell.", "The values leave out spin–orbit coupling.", "The remaining notes are on the crystal's structure and ground state.", "In a wide-gap oxide of Ti, V, Nb, Ta, Mo or W, the gap in r²SCAN is typically 0 to 15% below the measured edge of absorption, by our tests."], "caution": "The crystal's structure or ground state is in some doubt; see the notes after the results.", "structure": {"origin_choice": 2, "cell": {"a": 11.668, "c": 10.036}, "sites": [["Ca", "4a", 0, 0.25, 0.125], ["Ca", "4b", 0, 0.25, 0.625], ["Ca", "16f", 0.128, 0.0488, 0.4001], ["Ta", "16f", 0.0806, 0.0565, 0.8742], ["O", "16f", 0.0397, 0.4019, 0.0099], ["O", "16f", 0.0393, 0.4375, 0.7452], ["O", "16f", 0.0546, 0.3869, 0.4437], ["O", "16f", 0.187, 0.4616, 0.2295]], "relaxed_in": "r²SCAN", "starting_structure": "a calculated one from the Materials Project"}, "values": {"has_imaginary_modes": false, "highest_frequency_cm-1": 840, "optical_frequencies_at_gamma_cm-1": [77, 87, 90, 90, 95, 97, 97, 100, 108, 112, 112, 113, 115, 117, 117, 127, 133, 134, 140, 140, 141, 144, 145, 148, 148, 153, 154, 154, 162, 163, 163, 164, 167, 175, 175, 178, 178, 179, 185, 185, 187, 187, 190, 197, 200, 200, 204, 208, 210, 216, 218, 220, 220, 220, 220, 230, 230, 233, 233, 243, 243, 259, 259, 260, 260, 267, 267, 278, 278, 278, 280, 308, 308, 311, 313, 313, 314, 316, 316, 322, 323, 326, 326, 328, 341, 341, 341, 344, 345, 345, 358, 358, 370, 371, 371, 371, 386, 402, 402, 406, 406, 406, 407, 413, 432, 436, 436, 438, 443, 451, 454, 454, 457, 459, 462, 462, 462, 475, 475, 479, 493, 528, 545, 545, 597, 600, 603, 603, 607, 611, 616, 626, 627, 627, 631, 631, 642, 657, 658, 670, 670, 672, 710, 710, 711, 803, 803, 804, 806, 823, 831, 831, 840], "frequencies_at_zone_boundary_cm-1": {"q = (1/2, 0, 1/2)": [54, 64, 64, 69, 76, 81, 85, 86, 91, 98, 103, 103, 109, 114, 115, 117, 122, 128, 130, 131, 132, 136, 138, 142, 143, 146, 151, 152, 153, 155, 159, 160, 161, 164, 165, 166, 171, 172, 176, 178, 182, 183, 186, 189, 191, 194, 200, 201, 202, 203, 207, 207, 214, 216, 219, 219, 222, 228, 232, 236, 237, 239, 243, 244, 253, 254, 260, 260, 267, 269, 279, 279, 287, 288, 293, 293, 298, 299, 305, 310, 310, 322, 324, 324, 330, 335, 342, 346, 349, 349, 350, 352, 359, 360, 364, 364, 368, 379, 387, 391, 392, 395, 396, 404, 413, 425, 433, 436, 436, 439, 445, 446, 449, 453, 455, 457, 459, 460, 465, 466, 475, 477, 485, 491, 539, 555, 561, 581, 601, 606, 613, 618, 622, 627, 630, 631, 634, 636, 638, 646, 654, 655, 664, 672, 697, 712, 726, 731, 800, 805, 811, 819, 824, 833, 834, 836], "q = (1/2, 1/2, 0)": [57, 57, 66, 66, 85, 85, 89, 89, 98, 98, 100, 100, 107, 107, 116, 116, 121, 121, 129, 129, 130, 130, 141, 141, 149, 149, 151, 151, 157, 157, 162, 162, 168, 168, 170, 170, 172, 172, 176, 176, 179, 179, 184, 184, 187, 187, 197, 197, 201, 201, 208, 208, 211, 211, 220, 220, 223, 223, 231, 231, 240, 240, 249, 249, 252, 252, 256, 256, 274, 274, 277, 277, 286, 286, 293, 293, 302, 302, 311, 311, 320, 320, 330, 330, 334, 334, 340, 340, 342, 342, 353, 353, 362, 362, 363, 363, 371, 371, 388, 388, 395, 395, 399, 399, 417, 417, 429, 429, 439, 439, 442, 442, 447, 447, 457, 457, 462, 462, 465, 465, 476, 476, 508, 508, 542, 542, 569, 569, 601, 601, 606, 606, 619, 619, 632, 632, 637, 637, 644, 644, 653, 653, 666, 666, 714, 714, 735, 735, 799, 799, 815, 815, 827, 827, 837, 837], "q = (0, 0, 1)": [68, 68, 71, 71, 88, 88, 92, 92, 95, 95, 100, 100, 104, 104, 115, 115, 124, 124, 131, 131, 132, 132, 141, 141, 142, 142, 146, 146, 158, 158, 163, 163, 167, 167, 171, 171, 174, 174, 179, 179, 180, 180, 187, 187, 194, 194, 198, 198, 206, 206, 207, 207, 215, 215, 217, 217, 222, 222, 228, 228, 232, 232, 237, 237, 246, 246, 261, 261, 268, 268, 276, 276, 286, 286, 289, 289, 304, 304, 310, 310, 315, 315, 318, 318, 330, 330, 339, 339, 352, 352, 360, 360, 362, 362, 367, 367, 380, 380, 385, 385, 397, 397, 408, 408, 416, 416, 434, 434, 435, 435, 441, 441, 446, 446, 455, 455, 460, 460, 466, 466, 492, 492, 495, 495, 531, 531, 568, 568, 596, 596, 621, 621, 628, 628, 634, 634, 636, 636, 647, 647, 653, 653, 660, 660, 711, 711, 741, 741, 800, 800, 809, 809, 829, 829, 836, 836]}, "dispersion_cm-1": {"(ζ, 0, 0)": {"ζ = 0": [0, 0, 0, 77, 87, 90, 93, 95, 97, 97, 100, 108, 112, 113, 113, 115, 117, 117, 127, "…", 806, 818, 823, 831, 831, 840], "ζ = 1/2*": [45, 45, 73, 77, 81, 82, 91, 94, 95, 95, 98, 105, 108, 111, 111, "…", 817, 823, 830, 835, 838], "ζ = 1": [68, 68, 71, 71, 88, 88, 92, 92, 95, 95, 100, 100, 104, 104, 115, 115, 124, 124, 131, 131, 132, 132, 141, 141, 142, 142, 146, 146, 158, 158, "…", 741, 741, 800, 800, 809, 809, 829, 829, 836, 836]}, "(ζ, ζ, 0)": {"ζ = 0": [0, 0, 0, 77, 87, 90, 93, 95, 97, 97, 100, 108, 112, 113, 113, 115, 117, 117, 127, "…", 806, 818, 823, 831, 831, 840], "ζ = 1/4*": [30, 34, 57, 75, 85, 86, 90, 91, 97, 99, 103, 104, 107, 112, 113, "…", 821, 821, 830, 834, 839], "ζ = 1/2": [57, 57, 66, 66, 85, 85, 89, 89, 98, 98, 100, 100, 107, 107, 116, 116, 121, 121, 129, 129, 130, 130, 141, 141, 149, 149, 151, 151, 157, 157, "…", 735, 735, 799, 799, 815, 815, 827, 827, 837, 837]}, "(0, 0, ζ)": {"ζ = 0": [0, 0, 0, 81, 87, 90, 90, 95, 97, 97, 100, 108, 112, 112, 113, 115, 117, 117, 127, 133, 134, "…", 804, 823, 831, 831, 832, 840], "ζ = 1/2*": [56, 56, 75, 75, 75, 80, 83, 88, 94, 95, 95, 110, 110, 113, 113, 122, 122, 122, 123, 131, "…", 807, 818, 827, 835, 835, 837], "ζ = 1": [68, 68, 71, 71, 88, 88, 92, 92, 95, 95, 100, 100, 104, 104, 115, 115, 124, 124, 131, 131, 132, 132, 141, 141, 142, 142, 146, 146, 158, 158, "…", 741, 741, 800, 800, 809, 809, 829, 829, 836, 836]}}, "density_of_states": {"bin_width_cm-1": 50, "percent_of_modes": [0, 6, 11, 13, 10, 8, 9, 8, 7, 7, 1, 2, 7, 3, 2, 0, 5]}, "mean_frequency_cm-1": 347, "mean_frequency_by_element_cm-1": {"Ca": 225, "Ta": 178, "O": 435}, "debye_temperature_of_the_mean_frequency_K": 665, "widest_gap_cm-1": 38, "branch_groups": [{"branches": 144, "range_cm-1": [0, 672], "kinetic_energy_percent": {"O": 59, "Ca": 25, "Ta": 16}}, {"branches": 4, "range_cm-1": [692, 758], "kinetic_energy_percent": {"O": 93}}, {"branches": 8, "range_cm-1": [796, 840], "kinetic_energy_percent": {"O": 97}}], "zero_point_energy_meV_per_atom": 64.5, "vibrational_free_energy_meV_per_atom": {"50 K": 64, "100 K": 63, "200 K": 53, "298 K": 36, "600 K": -53, "1000 K": -226}, "vibrational_entropy_J_per_K_mol_atoms": {"50 K": 1.2, "100 K": 5.0, "200 K": 13.2, "298 K": 20.2, "600 K": 35.3, "1000 K": 47.5}, "isochoric_heat_capacity_J_per_K_mol_atoms": {"50 K": 2.9, "100 K": 8.3, "200 K": 15.6, "298 K": 19.3, "600 K": 23.2, "1000 K": 24.3}, "isochoric_specific_heat_at_298_K_J_per_g_K": 0.412, "mean_on_site_force_constant_N_per_m": {"Ca": 146, "Ta": 539, "O": 215}, "rms_displacement_along_one_axis_at_298_K_Å": {"Ca": 0.084, "Ta": 0.06, "O": 0.086}, "rms_displacement_along_one_axis_at_0_K_Å": {"Ca": 0.048, "Ta": 0.028, "O": 0.057}, "rms_displacement_by_axis_at_298_K_Å": {"Ca": {"c": 0.088, "perpendicular to c": 0.081}, "Ta": {"c": 0.059, "perpendicular to c": 0.061}, "O": {"c": 0.086, "perpendicular to c": 0.086}}}, "ground_state": {"method": "r²SCAN", "program": "dft", "energy_above_hull_meV_per_atom": 25, "magnetic_order": "none"}, "notes_on_the_results": {"notes": ["The optical frequencies at Γ are without the shift of the longitudinal modes, which takes none above the highest.", "The zone's boundary is listed only where a wave doubles the cell. The softest mode there has 63% of its kinetic energy on Ta, 22% on Ca and 16% on O. Ca moves furthest.", "The remaining notes are on the crystal's structure and ground state.", "Learned potentials relaxed some other structures of this formula and put them higher, and DFT didn't calculate them, so one may still be lower."]}, "run_times": {"this_property": ["r²SCAN single point, 178 runs: from 17 s (52 atoms, 24 k-points) to 67 s (104 atoms, 12 k-points) on 16 vCPUs, summing to 2.1 h.", "r²SCAN DFPT permittivity and Born charges with their ground state (52 atoms, 3×3×3 k-mesh, further k-points of its own for the field's response): 36 s on 16 vCPUs (AMD EPYC).", "phonopy, phonon spectrum and thermal properties from given force constants (52 atoms): 28 s on 4 vCPUs (Intel Xeon).", "phonopy, phonon density of states from given force constants (52 atoms): 5 s on 4 vCPUs (Intel Xeon).", "phonopy, phonon dispersion from given force constants (52 atoms): 5 s on 4 vCPUs (Intel Xeon).", "Together these used 34 vCPU-hours."]}}